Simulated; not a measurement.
{"formula": "Pb2PaVO6", "space_group": "P2_1/c", "property": "relaxed structure and formation energy", "method": {"name": "r²SCAN", "program": "dft", "known_error": "On compounds of Pa to Cm in our tests, with or without rVV10, it missed over 50 measured formation enthalpies by 0.07 to 0.08 eV per atom and 147 volumes by 2.2% on average. Its competing phases and elements may have used any of our builds. Put on one zero, their energies agreed within 0.13 meV per atom in nine of ten, but about one magnetic run in fifty ended in another state."}, "notes": ["DFT took every step of the relaxation. No distortion of lower symmetry was looked for, except any that an order of spins or orbitals brings, so the crystal may be unstable against one.", "The values with spin–orbit coupling rest on a further run, with no atom moved and the spins started along c. All the others leave it out. With Pa to Cm we haven't tested the coupling's effect on the formation energy against measurement, and it can differ much between functionals and between programs.", "The hull is built from a list of measured and predicted phases of these elements, in the same method. Most of those were relaxed by a learned potential and then loosely by DFT, which in a few left the potential's cell as it was.", "In our tests the cohesive energies of 22 transition metals missed by 0.4 eV per atom on average, and a compound carries its elements' errors in proportion.", "In our tests the cohesive energies of Th to Cm missed by up to 1 eV per atom.", "Without spin–orbit coupling, which lowers free atoms of Tl, Pb, Bi and Po, the cohesive energy is too high.", "A label such as O1 counts that element's sites, in the structure's order.", "The formation energy is relative to fcc Pb, tetragonal Pa, bcc V and O₂ molecules.", "Our list of phases has no other structure of this formula, so none was compared.", "Few compounds of Pa have been made, so a missing competing phase is likelier than usual.", "Protactinium has no stable isotope, so this crystal is radioactive.", "r²SCAN can choose the wrong magnetic order, or give one to a crystal that really has none."], "caution": "Some of these results are doubtful; see the notes after them.", "structure": {"cell": {"a": 5.809, "b": 5.769, "c": 10.167, "beta": 123.1}, "sites": [["Pb", "4e", 0.2854, 0.0397, 0.7591], ["Pa", "2a", 0, 0, 0], ["V", "2d", 0.5, 0, 0.5], ["O", "4e", 0.204, 0.1994, 0.4838], ["O", "4e", 0.2978, 0.7127, 0.4892], ["O", "4e", 0.3117, 0.0208, 0.2563]], "relaxed_in": "r²SCAN", "before_relaxation": {"source": "a calculated one from the Alexandria database", "space_group": "P2_1/c", "cell": {"a": 5.86, "b": 5.869, "c": 10.287, "beta": 124.08}, "sites": [["Pb", "4e", 0.2666, 0.0343, 0.756], ["Pa", "2a", 0, 0, 0], ["V", "2d", 0.5, 0, 0.5], ["O", "4e", 0.1885, 0.2014, 0.4711], ["O", "4e", 0.2818, 0.7125, 0.4764], ["O", "4e", 0.3202, 0.0188, 0.2541]]}}, "values": {"formation_energy_eV_per_atom": -2.458, "energy_above_hull_meV_per_atom": 111, "cohesive_energy_eV_per_atom": 5.83, "band_gap_eV": 0.76, "gap_is_direct": false, "least_direct_gap_eV": 0.84, "density_g_per_cm3": 9.22, "volume_Å3_per_atom": 14.27, "magnetic_order": "antiferromagnetic", "kind_of_order_is_decided_in_this_method": false, "net_moment_μB_per_formula_unit": 0.0, "formation_energy_with_spin_orbit_eV_per_atom": -2.406, "band_gap_with_spin_orbit_eV": 0.74, "dimensions_of_bonding": 3, "is_polar": false, "nearest_neighbours_Å": {"V–O": 2.0, "Pa–O": 2.16, "Pb–O": 2.45}, "neighbours": {"Pb": "7 O at 2.45 to 2.98 Å [3 more O at 3.24 to 3.32 Å]", "Pa": "6 O (2 at 2.16, 2 at 2.17 and 2 at 2.22 Å) [PaO₆ octahedron, angles 85 to 95°]", "V": "6 O (4 at 2.00 and 2 at 2.10 Å) [VO₆ octahedron, angles 86 to 94°]", "O1": "1 V at 2.00 Å, 1 Pa at 2.16 Å and 3 Pb (1 at 2.73, 1 at 2.90 and 1 at 2.98 Å)", "O2": "1 V at 2.00 Å, 1 Pa at 2.17 Å and 2 Pb at 2.58 and 2.72 Å", "O3": "1 V at 2.10 Å, 1 Pa at 2.22 Å and 2 Pb at 2.45 and 2.54 Å"}, "shortest_distances_of_other_pairs_Å": {"Pb–V": 3.36, "Pb–Pa": 3.46, "Pb–Pb": 3.88}, "lowest_mixture_of_other_formulas": [{"formula": "Pb4V2O9", "space_group": "Pnma", "share_of_atoms": 0.429, "formation_energy_eV_per_atom": -1.981}, {"formula": "PbPa2O6", "space_group": "P-3m1", "share_of_atoms": 0.257, "formation_energy_eV_per_atom": -3.316, "structure_is_by_analogy": true}, {"formula": "PaVO4", "space_group": "P2/c", "share_of_atoms": 0.257, "formation_energy_eV_per_atom": -3.371, "structure_is_from": "our own calculations"}, {"formula": "Pb", "share_of_atoms": 0.057}], "energy_above_that_mixture_meV_per_atom": 111, "lower_form_from_a_second_start": {"space_group": "P2_1/c", "cell": {"a": 5.995, "b": 5.844, "c": 10.257, "beta": 127.9}, "sites": [["Pb", "4e", 0.2234, -0.0029, 0.7561], ["Pa", "2a", 0, 0, 0], ["V", "2d", 0.5, 0, 0.5], ["O", "4e", 0.214, 0.2367, 0.4522], ["O", "4e", 0.2097, 0.7514, 0.4514], ["O", "4e", 0.3249, -0.0047, 0.2607]]}}, "notes_on_the_results": {"notes": ["A second start reached a lower form with another magnetic state, so the kind of order isn't decided.", "Through its 7 O, Pb shares a face with 1 V, edges with 2 Pb, 3 Pa and 1 V, and corners with 6 Pb, 1 Pa and 2 V. Through its 6 O, Pa shares edges with 6 Pb, and corners with 2 Pb and 6 V. Through its 6 O, V shares faces with 2 Pb, edges with 2 Pb, and corners with 4 Pb and 6 Pa.", "Started from a learned potential's guess instead, DFT relaxes the crystal into another form, with space group C2/m and 14.18 Å³ per atom, which is 3 meV per atom lower. That form is ferromagnetic, with moments of up to 1.48 μB within atomic spheres.", "That form is given in the lower symmetry that it has within 0.03 Å.", "Neighbours in that form: Pb has 7 O at 2.52 to 3.02 Å [3 more O at 3.18 to 3.20 Å]. Pa has 6 O (2 at 2.13, 2 at 2.18 and 2 at 2.24 Å) [PaO₆ octahedron, angles 85 to 95°]. V has 6 O (2 at 1.99, 2 at 2.01 and 2 at 2.08 Å) [VO₆ octahedron]. O1 has 1 V at 2.01 Å, 1 Pa at 2.24 Å and 2 Pb at 2.53 and 2.57 Å. O2 has 1 V at 2.08 Å, 1 Pa at 2.18 Å and 2 Pb at 2.52 and 2.58 Å. O3 has 1 V at 1.99 Å, 1 Pa at 2.13 Å and 3 Pb (1 at 2.82, 1 at 2.94 and 1 at 3.02 Å). The shortest Pb–V distance is 3.42 Å, Pb–Pa 3.49 Å and Pb–Pb 3.91 Å.", "The other values and the later notes are of the crystal, and not of that form.", "The band gap is indirect, from the zone-boundary point k = (0.5, 0.5, 0) to the zone-boundary point k = (0, 0, 0.5). The least direct gap lies at the zone-boundary point k = (0.5, 0, 0). Here k is in the reciprocal axes of the conventional cell.", "Spin–orbit coupling changes the gap by at most a third, and on average narrows the direct gaps by under a third of the least one, so the bands are taken not to be inverted by it.", "Without a U, the gap in r²SCAN of a compound with moments on an open d shell can be several times too narrow."]}, "run_times": {"relaxation_and_ground_state": ["The learned potential PET-OMat, first guess at the structure, which DFT may not use (20 atoms): 10 s on 4 vCPUs (Intel Xeon).", "r²SCAN single point, 4 runs (20 atoms): from 12 s (75 k-points, light settings) to 36 s (36 k-points, spin-polarised) on 4 vCPUs (Intel Xeon), summing to 98 s.", "r²SCAN single point, 26 runs (spin-polarised): from 13 s (20 atoms, 75 k-points, light settings) to 78 s (20 atoms, 192 k-points) on 16 vCPUs, summing to 17 min.", "r²SCAN relaxation, 11 runs (spin-polarised): from 14 s (20 atoms, 36 k-points, 7 steps) to 4.2 min (40 atoms, 32 k-points, 10 steps) on 16 vCPUs, summing to 21 min.", "r²SCAN single point with band energies, 4 runs (20 atoms, spin-polarised): from 23 s (36 k-points, bands at 16 k-points) to 2.1 min (150 k-points, bands at 15 k-points) on 16 vCPUs (Intel Xeon), summing to 4.8 min.", "r²SCAN+SOC single point with band energies, 2 runs (20 atoms, 36 k-points): 49 s (with a search for the band edges over many further k-points) and 55 s (bands at 16 k-points) on 16 vCPUs (Intel Xeon).", "Together these used 12 vCPU-hours."]}}